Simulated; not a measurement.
{"formula": "La2MgCBi", "space_group": "P4/mmm", "property": "electric field gradients and quadrupole couplings", "method": {"name": "r²SCAN+rVV10", "program": "dft", "known_error": "In our tests on 74 crystals, 83 quadrupole couplings of various elements lay typically 10% from the measured ones, and within 25% four times in five, though small ones can be far off."}, "notes": ["The gradients are for atoms at rest. Vzz is the tensor's principal value of largest size. A coupling is the size of eQVzz/h, for the isotope's tabulated quadrupole moment Q (Stone, IAEA, INDC(NDS)-0833, 2021, and for Bi arXiv:2503.19488). The gradients are calculated with harder PAW data than usual, which can change the gradients at elements other than Bi by about a tenth.", "Spin–orbit coupling is left out, which can move the gradients at and beside Bi. In our tests it moved some heavy elements' by next to nothing, and Bi's in Bi₂Se₃ by over half."], "caution": "Some of these results are doubtful; see the notes after them.", "values": {"sites": {"La": {"Vzz_1e21_V_per_m2": -32.2, "asymmetry": 0.0, "isotope": "139La", "quadrupole_coupling_size_MHz": 161, "highest_NQR_line_MHz": 34.4}, "Mg": {"Vzz_1e21_V_per_m2": -4.85, "asymmetry": 0.0, "isotope": "25Mg", "quadrupole_coupling_size_MHz": 23.3, "highest_NQR_line_MHz": 7.0}, "C": {"Vzz_1e21_V_per_m2": 2.24, "asymmetry": 0.0}, "Bi": {"Vzz_1e21_V_per_m2": -29.9, "asymmetry": 0.0, "Vzz_axis": "along c", "isotope": "209Bi", "quadrupole_coupling_size_MHz": 305, "highest_NQR_line_MHz": 50.9}}}, "structure": {"cell": {"a": 5.324, "c": 4.443}, "sites": [["La", "2e", 0, 0.5, 0.5], ["Mg", "1a", 0, 0, 0], ["C", "1b", 0, 0, 0.5], ["Bi", "1c", 0.5, 0.5, 0]], "relaxed_in": "r²SCAN+rVV10", "starting_structure": "a calculated one from the Alexandria database"}, "ground_state": {"method": "r²SCAN+rVV10", "program": "dft", "energy_above_hull_meV_per_atom": 95, "magnetic_order": "none"}, "notes_on_the_results": {"notes": ["By Löwdin's projections, Bi's p orbital along the axis of Vzz holds 1.29 electrons, and the two across it 1.30 each on average. These counts move charge from anions to cations, so they compare only between sites with like neighbours, and to about 0.03 electron. In our tests an imbalance of under 0.2 electron followed the gradient poorly.", "At La, Mg and C, a coarser mesh of k-points may change the gradient by up to a quarter, or by 0.04 × 10²¹ V/m² where it is small."]}, "run_times": {"this_property": ["r²SCAN+rVV10 single point with electric field gradients (5 atoms, 3,146 k-points, 800 eV cutoff): 19 s on 16 vCPUs (AMD EPYC).", "r²SCAN+rVV10 single point with electric field gradients (5 atoms, 1,458 k-points, 800 eV cutoff): 52 s on 4 vCPUs (AMD EPYC).", "r²SCAN+rVV10 single point (5 atoms, 686 k-points): 15 s on 4 vCPUs (AMD EPYC).", "Together these used 9.5 vCPU-minutes."]}}